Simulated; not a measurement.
{"formula": "CsSrPS4", "space_group": "P2_1/m", "property": "band gap", "method": {"name": "HSE06, without phonons or spin–orbit coupling, but for the values that name the coupling", "program": "dft", "known_error": "In our tests on 150 semiconductors to which it gave 1 to 4 eV, HSE06 missed the measured gap by 0.3 eV on average, and was up to about 1 eV too narrow in ionic ones."}, "notes": ["Coordinates of k are in the reciprocal axes of the conventional cell."], "structure": {"cell": {"a": 6.367, "b": 6.782, "c": 9.587, "beta": 110.55}, "sites": [["Cs", "2e", 0.1824, 0.25, 0.4154], ["Sr", "2e", 0.28, 0.25, 0.9664], ["P", "2e", 0.6758, 0.25, 0.8071], ["S", "2e", 0.851, 0.25, 0.0332], ["S", "2e", 0.8805, 0.25, 0.6862], ["S", "4f", 0.5257, 0.5058, 0.2368]], "relaxed_in": "r²SCAN+rVV10", "starting_structure": "a calculated one from the Alexandria database"}, "values": {"band_gap_eV": 3.61, "gap_type": "indirect, but nearly direct", "valence_top_at": "zone-boundary point k = (0.5, 0, −0.5)", "conduction_bottom_at": "zone-boundary point k = (0.5, 0, 0)", "least_direct_gap_eV": 3.63, "least_direct_gap_at": "zone-boundary point k = (0.5, 0, 0)", "band_gap_with_spin_orbit_eV": 3.61}, "ground_state": {"method": "r²SCAN+rVV10", "program": "dft", "energy_above_hull_meV_per_atom": 0, "band_gap_eV": 2.87, "magnetic_order": "none"}, "notes_on_the_results": {"notes": ["Spin–orbit coupling doesn't change the gap in r²SCAN on this structure, and so is taken not to change HSE06's."]}, "run_times": {"this_property": ["HSE06 single point with band energies (14 atoms, 24 k-points, bands at 4 k-points): 15 s on 16 vCPUs (AMD EPYC).", "r²SCAN single point, 2 runs (14 atoms): 26 s (24 k-points) and 45 s (96 k-points) on 4 vCPUs (Intel Xeon).", "r²SCAN single point with band energies, 2 runs (14 atoms, 24 k-points): 8 s (bands at 85 k-points) and 13 s (bands at 48 k-points) on 16 vCPUs.", "r²SCAN+SOC single point with band energies (14 atoms, 24 k-points, with a search for the band edges over many further k-points): 20 s on 16 vCPUs (Intel Xeon).", "Together these used 20 vCPU-minutes.", "Of these, the runs added for a study of the band edges with spin–orbit coupling (methods run: r²SCAN, r²SCAN+SOC) used 16 vCPU-minutes.", "A calculation may also rest on runs that weren't added for it."]}}